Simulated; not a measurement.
{"formula": "ZrZn2", "space_group": "P6/mmm", "property": "Bader charges", "method": {"name": "r²SCAN, with Bader's analysis of the density", "program": "our DFT code", "known_error": "In our tests on over 100 crystals, our DFT code's and VASP's mean charges of an element differed by 0.01 e in the median, and by about 0.3 e at most, in perchlorates, where our DFT code's match a calculation with all the electrons."}, "notes": ["A Bader charge is not an oxidation state: in a salt it's usually smaller, and in an alloy it also counts how the atoms share the space.", "Our own script averages the atoms' charges, and gives any maximum of the density on a bond between two like atoms of a non-metal or metalloid to those atoms.", "Electrons between the atoms, as in an electride, count as an atom's unless the density has a maximum there."], "structure": {"cell": {"a": 4.276, "c": 3.225}, "sites": [["Zr", "1a", 0, 0, 0], ["Zn", "2d", "1/3", "2/3", 0.5]], "relaxed_in": "r²SCAN", "starting_structure": "a calculated one from the Alexandria database"}, "values": {"mean_charges_e": {"Zr": 1.38, "Zn": -0.69}, "mean_basin_volumes_Å3": {"Zr": 15.8, "Zn": 17.6}}, "ground_state": {"method": "r²SCAN", "program": "our DFT code", "energy_above_hull_meV_per_atom": 23, "magnetic_order": "none"}, "notes_on_the_results": {"notes": ["The remaining notes are on the crystal's structure and ground state.", "The crystal lies 23 meV per atom above another structure of this formula, a measured one (COD 1540924) in space group Fd-3m."]}, "run_times": {"this_property": ["Our DFT code, r²SCAN single point with Bader charges (3 atoms, 5,376 k-points): 13 s on 4 vCPUs (Intel Xeon)."]}}